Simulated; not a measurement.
{"step": "Ge–H + H in a bond of the channel → bare Ge + H₂, in a cell of charge +1", "site": "a dangling bond on Ge, backed by three Ge", "place": "1.5 Å into the Ge from interface 2, Ge(001) under GeO₂", "stack": "GeO₂ on Ge(001)", "series": ["H that takes the H off one passivated site (at H101, a dangling bond on Ge, backed by three Ge) in a stack of GeO₂ on Ge(001), by that H", "the step X–H + H in a bond of the channel → bare X + H₂, in a cell of charge +1 (X is the site's own atom), at the dangling bonds in a stack of GeO₂ on Ge(001)"], "model": "The clean cell has 193 atoms and is 11.4 × 11.4 Å in the plane. It repeats 18 Å of Ge and 11 Å of amorphous GeO₂, with no vacuum. In the plane the Ge has r²SCAN's lattice constant (a = 5.677 Å). The film is one small, fully bonded network of about 3.6 g/cm³, which stands in for the glass. The channel's atoms with one, two and three bonds to O number 4, 4 and 0 at interface 1, and 1, 4 and 3 at interface 2. The cell is one of 48 networks that were annealed by switching bonds under a model of springs, with six H atoms on chosen sorts of site. The learned potential PET-MAD relaxed the lowest, and r²SCAN chose among eight for a low energy, a clean gap, a small field in the channel and a usual density. The cell was aged until 47 anneals and pushes with PET-MAD proposed nothing that r²SCAN put 0.01 eV lower. r²SCAN then relaxed its atoms and its period. A real interface has many local structures, and this is only one.", "method": "Plane-wave PAW DFT in our DFT code, with waves that fade out about a cutoff of 510 eV and end at 561, the one k-point (¼, ¼, ¼) and 0.01 eV of Gaussian smearing. A model of springs sketched routes for this step, with its possible partners and the sides from which they meet. PET-MAD and another learned potential followed those, and proposed 8 routes. The meta-GGA r²SCAN took a single point at each one's top, and relaxed the ends of the lowest 5, with all atoms free in a fixed lattice. It ran a climbing-image nudged elastic band of five inner images on 3 of them, and the one with about the lowest top is given, with a preference for the named bonds and for low ends. The screened hybrid HSE06 then relaxed that route's ends and band again. The values in the double range-separated hybrid HISS are single points on HSE06's structures. A charge's periodic images are removed by this study's own solution of Komsa and Pasquarello's model for layered dielectrics. A band edge is the bulk's in the same functional, lined up by the potential in its layer. Every functional's start, top and end were solved with a search for lower electronic states. This is one step at one site of one model, and another mechanism can be lower. The energies have no vibrations, tunnelling or temperature.", "known_errors": "Against 10 measured activation energies of H₂'s reaction with dangling bonds and of the H's loss, with zero-point terms, HSE06 was 0.35 eV off on average (16% of their size). That missed our marks, but beat predicting no change between like cases. The others' mean misses were: HISS 0.36 eV (17%), r²SCAN 0.39 eV (18%). At the Si and Ge of a channel, its barriers counted from H₂ in the gas were on average 0.33 eV too low (21%), and its energies to free an H atom 0.48 eV too high (18%). Some of the measured barriers count from H₂ dissolved in the oxide, which could move that first error by 0.1 eV (6%) either way. Those are all in Si, SiGe, SiC or SiO₂, and no other material's, passivant's or step's energy was checked. This stack's HSE06 barrier for holes from Ge into amorphous GeO₂, as a mean over its interfaces, is 0.64 eV (16%) under the median of 3 laboratories' measurements, which span 0.9 eV. In 162 cases drawn at random, a wider search from another seed found a top over 0.1 eV lower in r²SCAN for 11, by up to 1.05 eV (65% of its barrier). In 124 cases, VASP's r²SCAN barrier on the same structures differed by 0.01 eV on average (0.9%). A site alone was relaxed once from the clean stack's structure, with no search for lower forms. ", "notes": ["In HSE06 and r²SCAN the program warned that an end may lie above its minimum, which would make the barrier from it too low.", "In HSE06 the path passes a well of at least 0.83 eV, so it is more than one step, and only one of its tops was climbed.", "In HSE06 the path dips at least 0.77 eV under its end on that side of the top, so the barrier from that dip is higher.", "In r²SCAN the path passes a well of at least 0.29 eV, so it is more than one step, and only one of its tops was climbed.", "In r²SCAN another route's end, with the products placed otherwise, lies 0.29 eV under this one's, so the barrier from there is that much higher.", "In HSE06, HISS and r²SCAN the end has two holes in the stack's own bands, or on atoms further from the site. Its energy then may depend on this thin cell, so no barrier or reaction energy uses it."], "conventions": "The reaction energy is the end's less the start's. Each is this route's own local minimum, with the reactants or the products side by side, and their lowest form can lie well under it. Atoms keep their numbers in the clean stack, but for added ones and the site's own H, which follow those, and z runs across the layers. Each near atom is given in one periodic image, so a bond may cross the cell's edge. An IAO charge is an atom's charge in our DFT code's intrinsic atomic orbitals. This thin cell's gap is wider than the bulk's, so it can hold a carrier on atoms that it would leave in a thick layer.", "bonds_in_HSE06": {"broken": ["Ge3–H195", "Ge6–H194", "Ge11–H195"], "formed": ["Ge3–Ge11", "H194–H195"]}, "barrier_eV": {"HSE06": 0.79, "HISS": 1.02, "r²SCAN": 0.71}, "eV over the neutral dangling bond alone, H₂ in the gas and a hole at the valence edge of Ge": {"start": {"HSE06": 0.25, "HISS": -0.02, "r²SCAN": 0.41}, "top": {"HSE06": 1.04, "HISS": 1.0, "r²SCAN": 1.12}}, "agreement_of_the_functionals": {"spread_of_the_barrier": "0.31 eV, or 39% of HSE06's barrier"}, "paths": {"HSE06": {"distance_along_it_angstrom": [0.0, 1.47, 3.31, 4.07, 5.82, 7.53, 8.67], "uncorrected_energy_eV": [0.0, 0.79, 0.16, -0.18, 0.52, 0.65, 0.59], "lengths_angstrom": {"Ge3–Ge11": [3.25, 2.66, 2.48, 2.48, 2.49, 2.48, 2.49], "Ge3–H195": [1.68, 2.03, 3.07, 3.39, 3.92, 4.65, 4.34], "Ge6–H194": [1.53, 1.7, 2.15, 2.32, 2.57, 2.54, 3.31], "Ge11–H195": [1.71, 2.03, 3.29, 3.38, 3.54, 4.47, 4.23], "H194–H195": [2.57, 1.03, 0.9, 1.11, 0.75, 0.75, 0.75]}}, "r²SCAN": {"distance_along_it_angstrom": [0.0, 1.5, 3.39, 4.14, 6.04, 7.85, 8.91], "uncorrected_energy_eV": [0.0, 0.71, 0.15, 0.24, 0.44, 0.18, 0.17], "lengths_angstrom": {"Ge3–Ge11": [3.27, 2.67, 2.48, 2.48, 2.49, 2.49, 2.49], "Ge3–H195": [1.68, 1.98, 3.1, 3.4, 3.75, 4.79, 4.34], "Ge6–H194": [1.53, 1.68, 2.18, 2.22, 2.32, 2.56, 3.32], "Ge11–H195": [1.71, 2.03, 3.3, 3.36, 3.43, 4.65, 4.24], "H194–H195": [2.63, 1.06, 0.94, 0.9, 0.75, 0.75, 0.74]}}}, "hydrogen's_vibrations_in_r²SCAN": {"moving_atoms_with_all_others_held": ["H194", "H195"], "harmonic_modes_per_cm": {"start": [429, 550, 584, 713, 1626, 2104], "top": ["697i", 512, 545, 854, 862, 1381], "end": [236, 342, 389, 465, 486, 4333]}, "zero_point_energy_to_add_eV": {"barrier": {"H": -0.115, "D": -0.081}, "reverse_barrier": {"H": -0.13, "D": -0.092}, "reaction_energy": {"H": 0.015, "D": 0.011}}}, "rates": {"about": "Estimates as (kT/h) exp(−barrier/kT), with any zero-point term above, and with no entropy or tunnelling. They are for atoms that already lie as at that end, so the supply of a reactant isn't in them. A barrier under 0.15 eV has none, nor has a path with no top between its ends, or an end that is held or that lies over a dip. The isotope ratio is from the harmonic partition functions of the modes above. An error of 0.1 eV is a factor of 18 at 125 °C, and of 6 at 400 °C.", "forward at 125 °C": {"log10_per_second": {"HSE06": 4.4, "HISS": 1.5, "r²SCAN": 5.4}, "spread_in_decades": 3.9, "rate_over_that_with_D_for_every_moving_H": 2.9}, "forward at 400 °C": {"log10_per_second": {"HSE06": 8.1, "HISS": 6.4, "r²SCAN": 8.7}, "spread_in_decades": 2.3, "rate_over_that_with_D_for_every_moving_H": 2.0}}, "electrons_in_HSE06": {"gap of Ge, eV": 0.67, "start": {"iao_charges": {"H194": -0.04, "H195": -0.08, "Ge6": -0.01, "Ge3": 0.13, "Ge11": 0.1}, "localised orbitals over the valence edge of Ge": [{"eV": 0.64, "spin": "both", "filling": 0.0, "largest_shares": {"Ge11": 0.14, "Ge3": 0.1, "H195": 0.09, "Ge128": 0.06}}]}, "top": {"iao_charges": {"H194": -0.05, "H195": 0.08, "Ge6": 0.06, "Ge3": 0.0, "Ge11": -0.05}, "localised orbitals over the valence edge of Ge": [{"eV": 0.28, "spin": "both", "filling": 0.0, "largest_shares": {"Ge6": 0.13, "H195": 0.11, "Ge3": 0.07, "Ge11": 0.07}}]}, "end": {"iao_charges": {"H194": 0.05, "H195": -0.04, "Ge6": -0.17, "Ge3": 0.0, "Ge11": -0.05}}}, "ends_in_HSE06": {"start": [{"atom": "H194", "bonds_angstrom": {"Ge6": 1.529}}, {"atom": "H195", "bonds_angstrom": {"Ge3": 1.684, "Ge11": 1.709}, "bond_angles_degrees": [146.5]}, {"atom": "Ge6", "bonds_angstrom": {"H194": 1.529, "Ge16": 2.416, "Ge100": 2.423, "Ge9": 2.434}, "bond_angles_degrees": [104.1, 106.4, 108.1, 108.2, 110.7, 118.4]}, {"atom": "Ge3", "bonds_angstrom": {"H195": 1.684, "Ge12": 2.501, "Ge4": 2.531, "Ge128": 2.582}, "bond_angles_degrees": [91.4, 96.8, 104.4, 108.6, 119.6, 129.8]}, {"atom": "Ge11", "bonds_angstrom": {"H195": 1.709, "Ge24": 2.451, "Ge19": 2.461, "Ge8": 2.481}, "bond_angles_degrees": [94.7, 108.0, 108.8, 109.2, 110.9, 123.6]}], "end": [{"atom": "H194", "bonds_angstrom": {"H195": 0.745}}, {"atom": "H195", "bonds_angstrom": {"H194": 0.745}}, {"atom": "Ge6", "bonds_angstrom": {"Ge100": 2.484, "Ge16": 2.484, "Ge9": 2.505}, "bond_angles_degrees": [95.5, 96.5, 104.0]}, {"atom": "Ge3", "bonds_angstrom": {"Ge11": 2.491, "Ge12": 2.495, "Ge4": 2.545, "Ge128": 2.59}, "bond_angles_degrees": [100.2, 100.8, 102.2, 112.7, 113.3, 124.7]}, {"atom": "Ge11", "bonds_angstrom": {"Ge24": 2.477, "Ge19": 2.485, "Ge3": 2.491, "Ge8": 2.498}, "bond_angles_degrees": [100.2, 101.0, 104.8, 113.4, 114.5, 123.2]}]}, "near_atoms_in_HSE06_angstrom": {"start": {"H195": [0.57, 1.06, 0.08], "H194": [-0.45, -1.19, -0.65], "Ge11": [-0.28, 1.93, 1.27], "Ge3": [2.08, 0.66, -0.57], "Ge6": [-1.43, -2.25, -0.13], "Ge128": [1.05, 0.33, -2.92], "Ge24": [-1.47, 0.36, 2.73], "Ge12": [2.71, -1.04, 1.16], "O168": [0.12, -1.15, -3.06], "Ge16": [-2.88, -1.03, 1.37], "Ge8": [-1.92, 2.9, -0.32], "O174": [-3.01, 1.61, -0.85], "O178": [-0.2, 1.51, -3.25], "Ge9": [-0.1, -3.87, 1.09], "Ge7": [-4.15, 0.49, 0.0], "Ge19": [1.33, 3.28, 2.56], "O143": [-1.14, 3.65, -1.71], "Ge4": [3.66, 2.59, -0.16], "Ge100": [-2.76, -3.03, -2.0], "O163": [2.38, 0.4, -4.05], "Ge116": [-0.87, -1.96, -4.27], "O149": [-1.74, -3.23, -3.42], "H102": [4.15, 2.71, -1.58], "O176": [-4.06, -1.97, -2.52], "O184": [4.68, -1.67, -1.45], "Ge111": [-5.16, -0.82, -1.78], "O191": [-3.37, 1.33, -4.24], "O153": [-2.06, -1.01, -5.12], "O160": [-3.44, -4.61, -1.66], "Ge110": [-2.85, 0.45, -5.67]}, "top, those over 0.1 Å from the start": {"H195": [0.0, 0.0, 0.0], "H194": [-0.45, -0.87, -0.31], "Ge11": [-0.14, 1.75, 1.03], "Ge3": [1.85, 0.73, -0.43], "O143": [-1.26, 3.68, -1.8], "H102": [4.0, 2.65, -1.62], "O176": [-3.99, -1.9, -2.56], "O184": [4.74, -1.77, -1.51], "O160": [-3.38, -4.54, -1.6]}, "end, those over 0.1 Å from the start": {"H195": [-2.1, -0.28, -2.1], "H194": [-2.42, 0.11, -2.64], "Ge11": [-0.07, 1.73, 1.02], "Ge3": [1.75, 0.76, -0.38], "Ge6": [-1.07, -1.9, -0.38], "Ge128": [1.01, 0.35, -2.82], "Ge24": [-1.45, 0.38, 2.58], "Ge16": [-2.78, -1.12, 1.25], "O174": [-3.13, 1.73, -0.77], "Ge9": [-0.19, -3.78, 1.02], "Ge19": [1.25, 3.24, 2.49], "O143": [-1.24, 3.65, -1.77], "Ge4": [3.58, 2.52, -0.16], "Ge100": [-2.69, -3.0, -1.91], "O163": [2.36, 0.46, -3.95], "O176": [-4.19, -2.17, -2.37], "O160": [-3.28, -4.65, -1.58]}}, "other_routes_in_r²SCAN": ["Its top lies 0.04 eV over the given one's.", "Its top lies 0.06 eV over the given one's."], "run_times": ["r²SCAN relaxation in our DFT code (193 atoms): 119 s on 16 vCPUs (AMD EPYC).", "r²SCAN single point with a search for lower states in our DFT code, 5 runs (192 to 194 atoms): 159 to 617 s each on 16 vCPUs (AMD EPYC, AMD EPYC 9755, Intel Xeon).", "sketches of the reaction's routes from a model of springs: 3 s on 2 vCPUs (Intel Xeon).", "searches for saddles and their ends with a learned potential, and not DFT (194 atoms): 90 s on one shared H100.", "r²SCAN single point in our DFT code, 8 runs (194 atoms): 46 to 158 s each on 16 vCPUs (AMD EPYC, Intel Xeon).", "r²SCAN relaxation of a reaction's end in our DFT code, 15 runs (192 to 194 atoms): 128 to 924 s each on 16 vCPUs (AMD EPYC, AMD EPYC 9755, Intel Xeon, Intel Xeon 6975P-C, Intel Xeon Platinum 8488C).", "search of the reaction's routes with the learned potential PET-MAD (194 atoms): 439 s on 16 vCPUs (AMD EPYC).", "r²SCAN elastic band in our DFT code, 3 runs (194 atoms): 1,035 to 1,636 s each on 32 vCPUs (AMD EPYC, Intel Xeon).", "HSE06 relaxation in our DFT code (193 atoms): 317 s on 32 vCPUs (AMD EPYC).", "HSE06 single point with a search for lower states in our DFT code (193 atoms): 48 s on one H200.", "HSE06 relaxation of a reaction's end in our DFT code, 3 runs (192 to 194 atoms): 17 to 30 s each on one H100.", "HSE06 elastic band in our DFT code (194 atoms): 215 s on one H100.", "HSE06 single point with a search for lower states in our DFT code, 3 runs (194 atoms): 43 to 44 s each on one H100.", "HSE06 single point with a search for lower states in our DFT code (192 atoms): 880 s on 32 vCPUs (AMD EPYC).", "HISS single point with a search for lower states in our DFT code, 3 runs (194 atoms): 57 to 58 s each on one H100.", "HISS single point with a search for lower states in our DFT code (193 atoms): 60 s on one H200.", "HISS single point with a search for lower states in our DFT code (192 atoms): 2,407 s on 32 vCPUs (Intel Xeon).", "r²SCAN displacements of hydrogen in our DFT code, 3 runs (194 atoms): 561 to 1,003 s each on 16 vCPUs (AMD EPYC 9755, Intel Xeon)."]}